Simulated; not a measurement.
{"guest": "F", "face": "ZrSi₂(021)", "about": "F in place of Si, from the face inwards. That bears on whether it gathers at the face of a growing film of ZrSi2, or is buried in it. The face was cut from the crystal with a = 3.70, b = 14.79, c = 3.67 Å, with Si outermost.", "method": "Plane-wave PAW DFT in VASP 6.6.1, with its usual datasets at 450 eV. rev-vdW-DF2 made the structures, from the proposals of the learned potential PET-MAD. RPBE, BEEF-vdW and r²SCAN+rVV10 are single points on those, with all lengths scaled to each one's own lattice. The face is an ideal one, in a small cell with no other defect, and energies are electronic unless they say otherwise. The slab is Zr16Si32, 12.2 Å thick with its lowest 16 atoms held, in a cell of 0.61 nm² by 25.7 Å. Its k-mesh is 3×3 for structures and 4×5 shifted for energies, which are extrapolated from a Gaussian smearing of 0.2 eV, and have a dipole correction. The slab's runs have no spin, and each state was tested for a magnet from one start in rev-vdW-DF2. Against rev-vdW-DF2's, lengths are +0.7% in RPBE, +0.0% in BEEF-vdW, -0.2% in r²SCAN+rVV10. The guest is counted from HF less ½ H2, in the gas, and the atom that it replaces from solid Si, which needn't be in equilibrium with this compound.", "search": "One Si atom was replaced in each of 4 of its planes, which belong to 2 unlike sublattices. Energies are compared within each. At each site, PET-MAD relaxed 32 starts up to 1.5 Å off the site, and DFT the lowest one or two that stayed within 2.4 Å of it and left the other atoms on theirs. Any structure in which whole planes of the film had slid was set aside, even if lower, since these values are for the unfaulted film. The guest may be lower between the atoms, on top of the face, or where a neighbour has filled the site, none of which is sought here, and nor is any barrier.", "known_errors": ["Our check against measurements, mostly quoted ones, had only lone atoms in pure metals, with no halogen and only two on a lattice site. It added the interstitials' zero-point energies. For the deepest H's energy against the enthalpy of solution in the bulk, in 14 cases (H), rev-vdW-DF2 was off by a mean 0.11 eV (24% of their mean size), and by 21% in the changes between them, which met our mark. The first figure is 42% in RPBE, 52% in BEEF-vdW and 23% in r²SCAN+rVV10. For the face's state against the deepest, beside the enthalpy of segregation, in 15 cases (C, S, Si and H), rev-vdW-DF2 was off by a mean 0.29 eV (23% of their mean size), and by 56% in the changes between them, which missed our mark. The first figure is 25% in RPBE, 25% in BEEF-vdW and 30% in r²SCAN+rVV10. Those on a lattice site were off by 0.70 eV (50%) and 0.75 eV (79%), against measurements that we had marked beforehand as weak.", "In random samples, the differences between a case's states and tops moved by a mean 0.01 eV (1% of their mean size) and at most 0.10 eV, in 174 cases, with two more k-points each way in rev-vdW-DF2. Lone atoms' formation energies then moved by a mean 0.01 eV (1% of their mean size) and at most 0.14 eV, in 171 cases. The Bader charges' grid wasn't tested.", "Our DFT code, a second code with its own datasets, differed on the energies between states and tops by a mean 0.02 eV (1% of their mean size) and at most 0.14 eV, in 122 cases, and in r²SCAN+rVV10 by a mean 0.02 eV (1% of their mean size) and at most 0.15 eV, in 122 cases. It didn't repeat the formation energies.", "On lattice sites, a larger slab moved those differences in rev-vdW-DF2 by a mean 0.11 eV (13% of their mean size) and at most 0.53 eV, in 18 cases, and the formation energies by a mean 0.09 eV (5% of their mean size) and at most 0.59 eV, in 20 cases.", "Between the atoms, a larger slab moved those differences in rev-vdW-DF2 by a mean 0.08 eV (4% of their mean size) and at most 0.37 eV, in 9 cases, and the formation energies by a mean 0.05 eV (4% of their mean size) and at most 0.20 eV, in 9 cases.", "With three times the starts, on the same potential, 1 of 119 states and 1 of 15 tops were new or over 0.05 eV lower."], "sites": [{"site_under_the_outermost_atoms_Å": 0.0, "sublattice": "A", "the_guest_lies": "beside or over the vacancy, rather than in it", "formation_energy_eV": {"rev-vdW-DF2": -1.61, "RPBE": -1.37, "BEEF-vdW": -1.65, "r²SCAN+rVV10": -1.85, "range": "0.48 eV, 30% of their mean size", "signs": "agree"}, "energy_over_that_at_5.6_Å_eV": {"rev-vdW-DF2": -2.8, "RPBE": -2.86, "BEEF-vdW": -2.88, "r²SCAN+rVV10": -2.88, "range": "0.08 eV, 3% of their mean size", "signs": "agree"}, "in_rev-vdW-DF2": {"move_off_the_site_Å": 1.74, "height_over_the_clean_face's_outermost_atoms_Å": 0.34, "nearest_neighbours_Å": {"Zr": [2.19, 2.19]}, "bader_charge_e": -0.77, "largest_move_of_a_film_atom_Å": 0.17, "it_and_its_neighbours_Å": "F 0.00 0.00 0.34; Zr -0.49 1.68 -0.98; Zr 0.29 -1.72 -0.99"}}, {"site_under_the_outermost_atoms_Å": 0.4, "sublattice": "B", "the_guest_lies": "beside or over the vacancy, rather than in it", "formation_energy_eV": {"rev-vdW-DF2": -1.02, "RPBE": -0.95, "BEEF-vdW": -1.12, "r²SCAN+rVV10": -1.18, "range": "0.23 eV, 22% of their mean size", "signs": "agree"}, "energy_over_that_at_5.3_Å_eV": {"rev-vdW-DF2": -2.68, "RPBE": -2.91, "BEEF-vdW": -2.84, "r²SCAN+rVV10": -2.77, "range": "0.23 eV, 8% of their mean size", "signs": "agree"}, "in_rev-vdW-DF2": {"move_off_the_site_Å": 2.02, "height_over_the_clean_face's_outermost_atoms_Å": 0.84, "nearest_neighbours_Å": {"Zr": [1.93]}, "bader_charge_e": -0.69, "largest_move_of_a_film_atom_Å": 0.28, "it_and_its_neighbours_Å": "F 0.00 0.00 0.84; Zr 0.94 0.25 -0.83"}}, {"site_under_the_outermost_atoms_Å": 5.3, "sublattice": "B", "the_guest_lies": "in the site", "formation_energy_eV": {"rev-vdW-DF2": 1.66, "RPBE": 1.96, "BEEF-vdW": 1.72, "r²SCAN+rVV10": 1.59, "range": "0.37 eV, 21% of their mean size", "signs": "agree"}, "in_rev-vdW-DF2": {"move_off_the_site_Å": 0.76, "height_over_the_clean_face's_outermost_atoms_Å": -4.92, "nearest_neighbours_Å": {"Zr": [2.26, 2.26]}, "bader_charge_e": -0.81, "largest_move_of_a_film_atom_Å": 0.14, "it_and_its_neighbours_Å": "F 0.00 0.00 -4.92; Zr 0.79 2.03 -4.34; Zr 1.58 -1.51 -4.33"}}, {"site_under_the_outermost_atoms_Å": 5.6, "sublattice": "A", "the_guest_lies": "in the site", "formation_energy_eV": {"rev-vdW-DF2": 1.19, "RPBE": 1.48, "BEEF-vdW": 1.24, "r²SCAN+rVV10": 1.03, "range": "0.45 eV, 36% of their mean size", "signs": "agree"}, "in_rev-vdW-DF2": {"move_off_the_site_Å": 0.59, "height_over_the_clean_face's_outermost_atoms_Å": -5.38, "nearest_neighbours_Å": {"Zr": [2.26, 2.26]}, "bader_charge_e": -0.84, "largest_move_of_a_film_atom_Å": 0.34, "it_and_its_neighbours_Å": "F 0.00 0.00 -5.38; Zr -1.33 1.53 -4.38; Zr -0.56 -1.95 -4.38"}}], "run_times": ["rev-vdW-DF2 single points on a crystal at several volumes in VASP, 2 runs (2 to 6 atoms): 395 to 877 s each on 16 vCPUs (AMD EPYC).", "RPBE single points on a crystal at several volumes in VASP, 2 runs (2 to 6 atoms): 23 to 248 s each on 16 vCPUs (AMD EPYC, Intel Xeon).", "BEEF-vdW single points on a crystal at several volumes in VASP, 2 runs (2 to 6 atoms): 395 to 932 s each on 16 vCPUs (AMD EPYC, Intel Xeon).", "r²SCAN+rVV10 single points on a crystal at several volumes in VASP, 2 runs (2 to 6 atoms): 367 to 2,069 s each on 16 vCPUs (AMD EPYC).", "a search with the learned potential PET-MAD, 5 runs (48 atoms): 23 to 65 s each on 16 vCPUs (AMD EPYC, Intel Xeon).", "rev-vdW-DF2 relaxation of a slab in VASP, with the learned potential PET-MAD choosing the steps, 8 runs (48 atoms): 374 to 883 s each on 16 vCPUs (AMD EPYC, Intel Xeon).", "rev-vdW-DF2 single point on a slab in VASP, with Bader's charges by critic2, 5 runs (48 atoms): 424 to 1,158 s each on 16 vCPUs (AMD EPYC, Intel Xeon).", "RPBE, BEEF-vdW and r²SCAN+rVV10 single points on a slab in VASP, 5 runs (48 atoms): 1,363 to 2,852 s each on 16 vCPUs (AMD EPYC, Intel Xeon).", "rev-vdW-DF2 test for spin in VASP, 5 runs (48 atoms): 916 to 1,077 s each on 16 vCPUs (AMD EPYC, Intel Xeon).", "rev-vdW-DF2 relaxation of a molecule, and its single points in four functionals, in VASP, 2 runs (2 atoms): 132 to 278 s each on 16 vCPUs (AMD EPYC, Intel Xeon)."]}